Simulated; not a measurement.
{"series": "Loss of PH3 from In(PH3)Z3 as a neutral molecule, in the gas", "what_changes": "the ligand Z, which stays", "about": "These values are gathered from the members' own records, and the series may have further members that aren't given here. A pair of members is compared in the methods that have both. The methods disagree on it if two put it in opposite orders, each by more than any stated margin, and it's otherwise too close to tell if one is within that margin. Signs are counted likewise. A percentage is null where the mean size is within the margin. Agreement between methods doesn't show that they're right.", "quantities": [{"quantity": "the reaction's enthalpy at 298 K, in kJ/mol", "methods_and_checks": ["Single points, in Gaussian bases, on PBE0-D3(BJ) structures, with shared vibrational and spin–orbit terms. CCSD(T) is in a triple-zeta basis, with MP2's correction to quadruple zeta. A member may never have been made. The check that follows covers only the members that are marked as within it. On 25 measured binding enthalpies of neutral ligands (mostly CO on transition metals, and amines and ethers on group 13), ωB97M-V is off by a mean of 13 kJ/mol (12%), and misses the marks that were set beforehand."], "members": [{"member": "InH3(PH3) (Z = H)", "note": "It's within the check.", "ωB97M-V": 37.9, "PBE0-D3(BJ)": 44.5, "r²SCAN-D4": 45.0, "ωB97M(2)": 41.1, "CCSD(T)": 39.0}, {"member": "InMe3(PH3) (Z = Me)", "note": "It's within the check.", "ωB97M-V": 27.9, "PBE0-D3(BJ)": 31.8, "r²SCAN-D4": 31.6, "ωB97M(2)": 29.9, "CCSD(T)": 29.2}, {"member": "InF3(PH3) (Z = F)", "note": "It's within the check.", "ωB97M-V": 80.4, "PBE0-D3(BJ)": 85.3, "r²SCAN-D4": 85.3, "ωB97M(2)": 83.4, "CCSD(T)": 82.3}, {"member": "InCl3(PH3) (Z = Cl)", "note": "It's within the check.", "ωB97M-V": 65.1, "PBE0-D3(BJ)": 70.9, "r²SCAN-D4": 69.5, "ωB97M(2)": 68.2, "CCSD(T)": 65.7}, {"member": "InBr3(PH3) (Z = Br)", "note": "It's within the check.", "ωB97M-V": 59.3, "PBE0-D3(BJ)": 65.2, "r²SCAN-D4": 62.5, "ωB97M(2)": 62.5, "CCSD(T)": 60.4}], "agreement": {"margin": 4.0, "all methods": {"on_each_member's_sign": {"agree": 5, "disagree": 0}, "on_each_pair's_order": {"agree": 10, "disagree": 0}}, "PBE0-D3(BJ) against ωB97M-V": {"on_each_member's_sign": {"agree": 5, "disagree": 0}, "on_each_pair's_order": {"agree": 10, "disagree": 0}, "mean_difference": 5.42, "mean_absolute_difference_as_percent_of_the_mean_size": 10.0, "mean_absolute_difference_in_changes_between_members_as_percent_of_their_mean_size": 4.8}, "r²SCAN-D4 against ωB97M-V": {"on_each_member's_sign": {"agree": 5, "disagree": 0}, "on_each_pair's_order": {"agree": 10, "disagree": 0}, "mean_difference": 4.66, "mean_absolute_difference_as_percent_of_the_mean_size": 8.6, "mean_absolute_difference_in_changes_between_members_as_percent_of_their_mean_size": 6.8}, "ωB97M(2) against ωB97M-V": {"on_each_member's_sign": {"agree": 5, "disagree": 0}, "on_each_pair's_order": {"agree": 10, "disagree": 0}, "mean_difference": 2.9, "mean_absolute_difference_as_percent_of_the_mean_size": 5.4, "mean_absolute_difference_in_changes_between_members_as_percent_of_their_mean_size": 2.0}, "CCSD(T) against ωB97M-V": {"on_each_member's_sign": {"agree": 5, "disagree": 0}, "on_each_pair's_order": {"agree": 10, "disagree": 0}, "mean_difference": 1.2, "mean_absolute_difference_as_percent_of_the_mean_size": 2.2, "mean_absolute_difference_in_changes_between_members_as_percent_of_their_mean_size": 2.1}}}, {"quantity": "the length of the bond that breaks, in Å", "methods_and_checks": ["Relaxed in PBE0-D3(BJ), in the DFT code. On 33 measured gas-phase bond lengths, PBE0-D3(BJ) is off by a mean of 0.009 Å (0.5%), and passes the marks that were set beforehand."], "members": [{"member": "InH3(PH3) (Z = H)", "PBE0-D3(BJ)": 2.784}, {"member": "InMe3(PH3) (Z = Me)", "PBE0-D3(BJ)": 2.88}, {"member": "InF3(PH3) (Z = F)", "PBE0-D3(BJ)": 2.682}, {"member": "InCl3(PH3) (Z = Cl)", "PBE0-D3(BJ)": 2.703}, {"member": "InBr3(PH3) (Z = Br)", "PBE0-D3(BJ)": 2.71}]}]}